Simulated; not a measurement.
{"formula": "Rb3AuGe4", "space_group": "Pmmn", "property": "band gap under pressure", "method": {"name": "r²SCAN, from cells of slightly less and more volume with the shape and atoms relaxed, at 0 K", "program": "dft", "known_error": "In our tests of r²SCAN on nine mostly stiff crystals without moments, the gap's dE/d ln V was on average 1.0 eV from the measured one and its dE/dP 7 meV per GPa, though a soft crystal's error per GPa can be many times that."}, "notes": ["The slopes leave out spin–orbit coupling, which can change them.", "The remaining notes are on the crystal's structure and ground state.", "In an intermetallic compound, boride, carbide or silicide of a transition metal, the gap in r²SCAN can be too wide as well as too narrow."], "caution": "Some of these results are doubtful; see the notes after them.", "structure": {"origin_choice": 2, "cell": {"a": 6.943, "b": 12.505, "c": 6.136}, "sites": [["Rb", "2a", 0.25, 0.25, 0.0705], ["Rb", "4e", 0.25, 0.0149, 0.6661], ["Au", "2b", 0.25, 0.75, 0.8096], ["Ge", "4e", 0.25, 0.6404, 0.1724], ["Ge", "4f", 0.5543, 0.25, 0.5576]], "relaxed_in": "r²SCAN", "starting_structure": "a measured one from the Crystallography Open Database"}, "values": {"gap_slope_with_pressure_meV_per_GPa": -40.3, "gap_slope_with_log_volume_eV": 0.75, "least_direct_gap_slope_with_log_volume_eV": -0.44, "hydrostatic_bulk_modulus_GPa": 18.7}, "ground_state": {"method": "r²SCAN", "program": "dft", "energy_above_hull_meV_per_atom": 0, "band_gap_eV": 1.07, "band_gap_with_spin_orbit_eV": 0.98, "magnetic_order": "none"}, "notes_on_the_results": {"notes": ["With 2% less and more volume (steps of 0.02 in ln V), and the shape and atoms relaxed, the pressure changes by +0.39 and −0.35 GPa, which is a bulk modulus of 18.7 GPa. Each 1% of volume changes a by 0.36%, b by 0.50% and c by 0.14%.", "The r²SCAN gap changes by −16 meV when squeezed and by +15 meV when stretched, so dE/d ln V is 0.75 eV and dE/dP is −40.3 meV per GPa.", "The least direct gap changes by +7 meV when squeezed and by −11 meV when stretched, so its dE/d ln V is −0.44 eV and its dE/dP is 23.6 meV per GPa.", "A slope of under 1 eV in the volume is within the method's error, so even its sign is unsure."]}, "run_times": {"this_property": ["r²SCAN relaxation in a fixed cell, 6 runs (16 atoms, 72 k-points): from 15 s (1 step) to 36 s (4 steps) on 16 vCPUs (AMD EPYC), summing to 2.4 min.", "r²SCAN single point with band energies, 3 runs (16 atoms, 18 k-points, bands at 30 k-points): 10 to 11 s each on 16 vCPUs (AMD EPYC), summing to 32 s.", "Together these used 46 vCPU-minutes."]}}